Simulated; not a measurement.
{"series": "Exchange of X in TaX5 with HF, in the gas", "what_changes": "the ligand X", "about": "These values are gathered from the members' own records, and the series may have further members that aren't given here. A pair of members is compared in the methods that have both. The methods disagree on it if two put it in opposite orders, each by more than any stated margin, and it's otherwise too close to tell if one is within that margin. Signs are counted likewise. A percentage is null where the mean size is within the margin. Agreement between methods doesn't show that they're right.", "quantities": [{"quantity": "the reaction's enthalpy at 298 K, in kJ/mol", "methods_and_checks": ["Single points, in Gaussian bases, on PBE0-D3(BJ) structures, with shared vibrational and spin–orbit terms. CCSD(T) is in a triple-zeta basis, with MP2's correction to quadruple zeta. A member may never have been made. The check that follows covers only the members that are marked as within it. On 30 measured exchange enthalpies (nearly all the mean, per ligand, of replacing all of a centre's halides, methyls or hydrides with HF or water), ωB97M-V is off by a mean of 5 kJ/mol (11%), and passes the marks that were set beforehand."], "members": [{"member": "TaH5 (X = H)", "note": "It's within the check.", "ωB97M-V": -221.3, "PBE0-D3(BJ)": -215.4, "r²SCAN-D4": -231.4, "ωB97M(2)": -226.9, "CCSD(T)": -228.5}, {"member": "TaMe5 (X = Me)", "note": "It's within the check.", "ωB97M-V": -211.1, "PBE0-D3(BJ)": -203.3, "r²SCAN-D4": -219.5, "ωB97M(2)": -211.0, "CCSD(T)": -209.6}, {"member": "TaEt5 (X = Et)", "note": "It's within the check.", "ωB97M-V": -217.2, "PBE0-D3(BJ)": -213.2, "r²SCAN-D4": -230.0, "ωB97M(2)": -212.3, "CCSD(T)": -213.2}, {"member": "TaCl5 (X = Cl)", "note": "It's within the check.", "ωB97M-V": -35.8, "PBE0-D3(BJ)": -24.5, "r²SCAN-D4": -36.2, "ωB97M(2)": -32.0, "CCSD(T)": -32.4}, {"member": "TaBr5 (X = Br)", "note": "It's within the check.", "ωB97M-V": -38.3, "PBE0-D3(BJ)": -22.4, "r²SCAN-D4": -38.4, "ωB97M(2)": -26.9, "CCSD(T)": -28.9}, {"member": "TaI5 (X = I)", "note": "It's within the check.", "ωB97M-V": -49.2, "PBE0-D3(BJ)": -26.9, "r²SCAN-D4": -49.5, "ωB97M(2)": -30.1, "CCSD(T)": -32.2}, {"member": "Ta(NMe2)5 (X = NMe2, dimethylamido)", "ωB97M-V": -113.0, "PBE0-D3(BJ)": -108.2, "r²SCAN-D4": -116.7, "ωB97M(2)": -107.2}, {"member": "Ta(NEtMe)5 (X = NEtMe, ethylmethylamido)", "ωB97M-V": -118.2, "PBE0-D3(BJ)": -114.7, "r²SCAN-D4": -125.4, "ωB97M(2)": -110.1}, {"member": "Ta(NEt2)5 (X = NEt2, diethylamido)", "ωB97M-V": -122.6, "PBE0-D3(BJ)": -119.2, "r²SCAN-D4": -130.8, "ωB97M(2)": -120.6}, {"member": "Ta(OMe)5 (X = OMe, methoxo)", "ωB97M-V": -46.4, "PBE0-D3(BJ)": -43.3, "r²SCAN-D4": -47.7, "ωB97M(2)": -42.2, "CCSD(T)": -39.7}, {"member": "Ta(OEt)5 (X = OEt, ethoxo)", "ωB97M-V": -43.6, "PBE0-D3(BJ)": -41.4, "r²SCAN-D4": -46.6, "ωB97M(2)": -39.3, "CCSD(T)": -36.2}, {"member": "Ta(OtBu)5 (X = OtBu, tert-butoxo)", "ωB97M-V": -51.5, "PBE0-D3(BJ)": -52.3, "r²SCAN-D4": -62.4, "ωB97M(2)": -50.7}], "agreement": {"margin": 4.0, "all methods": {"on_each_member's_sign": {"agree": 12, "disagree": 0}, "on_each_pair's_order": {"agree": 55, "disagree": 1, "too_close_to_tell": 10}}, "PBE0-D3(BJ) against ωB97M-V": {"on_each_member's_sign": {"agree": 12, "disagree": 0}, "on_each_pair's_order": {"agree": 59, "disagree": 1, "too_close_to_tell": 6}, "mean_difference": 6.95, "mean_absolute_difference_as_percent_of_the_mean_size": 6.7, "mean_absolute_difference_in_changes_between_members_as_percent_of_their_mean_size": 8.5}, "r²SCAN-D4 against ωB97M-V": {"on_each_member's_sign": {"agree": 12, "disagree": 0}, "on_each_pair's_order": {"agree": 60, "disagree": 0, "too_close_to_tell": 6}, "mean_difference": -5.53, "mean_absolute_difference_as_percent_of_the_mean_size": 5.2, "mean_absolute_difference_in_changes_between_members_as_percent_of_their_mean_size": 6.5}, "ωB97M(2) against ωB97M-V": {"on_each_member's_sign": {"agree": 12, "disagree": 0}, "on_each_pair's_order": {"agree": 57, "disagree": 1, "too_close_to_tell": 8}, "mean_difference": 4.91, "mean_absolute_difference_as_percent_of_the_mean_size": 5.5, "mean_absolute_difference_in_changes_between_members_as_percent_of_their_mean_size": 8.2}, "CCSD(T) against ωB97M-V": {"on_each_member's_sign": {"agree": 8, "disagree": 0}, "on_each_pair's_order": {"agree": 20, "disagree": 0, "too_close_to_tell": 8}, "mean_difference": 5.28, "mean_absolute_difference_as_percent_of_the_mean_size": 6.6, "mean_absolute_difference_in_changes_between_members_as_percent_of_their_mean_size": 8.3}}}, {"quantity": "the saddle point's enthalpy over the separate reactants at 298 K, in kJ/mol", "methods_and_checks": ["Single points, in Gaussian bases, on PBE0-D3(BJ) structures, with shared vibrational and spin–orbit terms. CCSD(T) is in a triple-zeta basis, with MP2's correction to quadruple zeta. A member may never have been made. The check that follows covers only the members that are marked as within it. A check on 9 measured activation energies (of β-hydride elimination from alkyls of B, Al and Ga, and of the decay of SiH4, Si2H6 and GeH4) missed its marks, as only 5 gave a saddle in PBE0. With ωB97M-V added for such saddles, 9 of the same cases give one, and ωB97M-V is off by a mean of 10 kJ/mol (6.3%), and most on Si2H6, whose saddle lies under its products. Its changes between like molecules are 83% off, and too few are clear for a verdict. Any complex of the two reactants isn't calculated here. Where a Lewis acid meets a base such as NH3 or H2O, the barrier from their complex can be higher by 100 kJ/mol or more."], "members": [{"member": "TaH5 (X = H)", "note": "The saddle lies below the separate reactants, which first bind to each other.", "ωB97M-V": -39.7, "PBE0-D3(BJ)": -44.3, "r²SCAN-D4": -56.2, "ωB97M(2)": -41.4, "CCSD(T)": -36.2}, {"member": "TaMe5 (X = Me)", "note": "The saddle lies below the separate reactants, which first bind to each other.", "ωB97M-V": -11.9, "PBE0-D3(BJ)": -9.8, "r²SCAN-D4": -19.8, "ωB97M(2)": -10.1, "CCSD(T)": -6.3}, {"member": "TaEt5 (X = Et)", "note": "The saddle lies below the separate reactants, which first bind to each other.", "ωB97M-V": -11.9, "PBE0-D3(BJ)": -6.9, "r²SCAN-D4": -19.7, "ωB97M(2)": -7.0, "CCSD(T)": -3.1}, {"member": "TaCl5 (X = Cl)", "note": "The saddle lies below the separate reactants, which first bind to each other.", "ωB97M-V": -6.0, "PBE0-D3(BJ)": -3.4, "r²SCAN-D4": -17.0, "ωB97M(2)": -2.9, "CCSD(T)": 0.3}, {"member": "TaBr5 (X = Br)", "note": "The saddle lies below the separate reactants, which first bind to each other.", "ωB97M-V": -2.1, "PBE0-D3(BJ)": 0.9, "r²SCAN-D4": -13.7, "ωB97M(2)": 3.8, "CCSD(T)": 4.6}, {"member": "TaI5 (X = I)", "ωB97M-V": 3.6, "PBE0-D3(BJ)": 6.6, "r²SCAN-D4": -8.8, "ωB97M(2)": 11.8, "CCSD(T)": 13.7}, {"member": "Ta(NMe2)5 (X = NMe2, dimethylamido)", "note": "The saddle lies below the separate reactants, which first bind to each other.", "ωB97M-V": -38.2, "PBE0-D3(BJ)": -42.3, "r²SCAN-D4": -49.4, "ωB97M(2)": -38.6}, {"member": "Ta(NEtMe)5 (X = NEtMe, ethylmethylamido)", "note": "The saddle lies below the separate reactants, which first bind to each other.", "ωB97M-V": -21.0, "PBE0-D3(BJ)": -22.5, "r²SCAN-D4": -32.5, "ωB97M(2)": -20.4}, {"member": "Ta(NEt2)5 (X = NEt2, diethylamido)", "ωB97M-V": 2.2, "PBE0-D3(BJ)": -1.4, "r²SCAN-D4": -6.8, "ωB97M(2)": 0.7}, {"member": "Ta(OMe)5 (X = OMe, methoxo)", "note": "The saddle lies below the separate reactants, which first bind to each other. ", "ωB97M-V": -35.3, "PBE0-D3(BJ)": -35.0, "r²SCAN-D4": -42.3, "ωB97M(2)": -35.3, "CCSD(T)": -32.8}], "agreement": {"margin": 4.0, "all methods": {"on_each_member's_sign": {"agree": 5, "disagree": 2, "too_close_to_tell": 3}, "on_each_pair's_order": {"agree": 35, "disagree": 0, "too_close_to_tell": 10}}, "PBE0-D3(BJ) against ωB97M-V": {"on_each_member's_sign": {"agree": 6, "disagree": 0, "too_close_to_tell": 4}, "on_each_pair's_order": {"agree": 37, "disagree": 0, "too_close_to_tell": 8}, "mean_difference": 0.22, "mean_absolute_difference_as_percent_of_the_mean_size": 17.3, "mean_absolute_difference_in_changes_between_members_as_percent_of_their_mean_size": 20.7}, "r²SCAN-D4 against ωB97M-V": {"on_each_member's_sign": {"agree": 7, "disagree": 0, "too_close_to_tell": 3}, "on_each_pair's_order": {"agree": 38, "disagree": 0, "too_close_to_tell": 7}, "mean_difference": -10.6, "mean_absolute_difference_as_percent_of_the_mean_size": 61.6, "mean_absolute_difference_in_changes_between_members_as_percent_of_their_mean_size": 16.3}, "ωB97M(2) against ωB97M-V": {"on_each_member's_sign": {"agree": 6, "disagree": 0, "too_close_to_tell": 4}, "on_each_pair's_order": {"agree": 38, "disagree": 0, "too_close_to_tell": 7}, "mean_difference": 2.09, "mean_absolute_difference_as_percent_of_the_mean_size": 16.3, "mean_absolute_difference_in_changes_between_members_as_percent_of_their_mean_size": 20.1}, "CCSD(T) against ωB97M-V": {"on_each_member's_sign": {"agree": 3, "disagree": 0, "too_close_to_tell": 4}, "on_each_pair's_order": {"agree": 17, "disagree": 0, "too_close_to_tell": 4}, "mean_difference": 6.21, "mean_absolute_difference_as_percent_of_the_mean_size": 39.4, "mean_absolute_difference_in_changes_between_members_as_percent_of_their_mean_size": 17.1}}}]}